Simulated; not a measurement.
{"formula": "BaSr2FeO5", "space_group": "Immm", "property": "surface energy and work function", "of": {"face": "(0 0 1)", "termination": "Sr, with O at 0.98 Å beneath it as cut"}, "method": {"name": "r²SCAN on a slab", "program": "dft", "known_error": "In our r²SCAN tests on four faces of Fe and Ni, work functions were 0.25 to 1.0 eV too low, and Fe's mean surface energy matched measurement; other magnets' are untested."}, "notes": ["The slab was started in the crystal's magnetic order, and no other was tried at the face.", "The surface stress is rough: in our test on one face of a metal, it went from 0.8 to 1.9 N/m with the mesh and the thickness.", "The moments are sizes, for each element's outermost atoms, however deep those lie. Each is within a sphere whose radius is about 0.4 of its atom's shortest bond, so a change in that bond at the face changes the value by that alone.", "The cut breaks 17.6 Sr–O (2.49 to 2.53 Å) bonds per nm², for the two new faces together.", "The slab's atoms weren't shaken in DFT, so any distortion that orders the orbitals at the face may have been missed. In our tests with a U on six faces whose ions have a choice of orbitals, shaking lowered two surface energies, by 12 and 23%.", "The slab is bare and stoichiometric. A learned potential (PET-OMat) chose its cut and starting positions, from which r²SCAN relaxed it. A reconstruction may have been missed, and no other thickness was tried.", "The remaining notes are on the crystal's structure and ground state.", "r²SCAN can choose the wrong magnetic order, or give one to a crystal that really has none."], "caution": "Some of these results are doubtful; see the notes after them.", "structure": {"cell": {"a": 3.824, "b": 5.958, "c": 11.704}, "sites": [["Ba", "2a", 0, 0, 0], ["Sr", "4j", 0.5, 0, 0.2887], ["Fe", "2c", 0.5, 0.5, 0], ["O", "2d", 0.5, 0, 0.5], ["O", "8l", 0, 0.2312, 0.3762]], "relaxed_in": "r²SCAN", "starting_structure": "a calculated one from the Alexandria database", "slab": {"atoms": 72, "thickness_A": 11.7, "surface_cell": {"a": 3.82, "b": 23.83, "gamma": 90.0}}}, "values": {"surface_energy_J_per_m2": 0.98, "work_function_eV": 1.06, "tensile_surface_stress_averaged_over_directions_N_per_m": 0.2, "outer_atoms_move_out_from_slab_middle_A": {"Sr": -0.18}, "moment_within_spheres_of_topmost_atoms_μB": {"Fe": 3.2}, "their_moment_within_spheres_in_the_crystal_μB": {"Fe": 3.18}}, "ground_state": {"method": "r²SCAN", "program": "dft", "energy_above_hull_meV_per_atom": 45, "magnetic_order": "antiferromagnetic", "kind_of_order_is_decided_in_this_method": false}, "notes_on_the_results": {"notes": ["Those differ slightly, which adds to the error of any difference between the runs, and can by itself fail a check.", "A work function as low as this is doubtful, and the real one is probably higher.", "In r²SCAN+U (U = 2.5 eV on Fe) the crystal is a metal. Here it's relaxed and cut without the U, which our slabs keep only for closed shells, or for magnets with a clear gap. The slab's d or f electrons may still have settled in other orbitals than the crystal's, which isn't checked directly.", "The remaining notes are on the crystal's structure and ground state.", "The magnetic order is undecided, since the lowest states are too close to rank with confidence.", "In its magnetic order, a distortion strains the crystal by up to 2.6% and shifts atoms by up to 0.06 Å, which is averaged out in the structure that is given.", "Without a U, the gap in r²SCAN of a compound with moments on an open d shell can be several times too narrow."]}, "run_times": {"this_property": ["The learned potential PET-OMat, first guess at the structure, which DFT may not use (36 atoms): 11 s on 4 vCPUs (AMD EPYC).", "The learned potential PET-OMat, screening and relaxations of candidate slabs, 4 runs: from 54 s (at most 96 atoms, 1 face) to 2.3 min (at most 165 atoms, 5 faces) on 16 vCPUs, summing to 6.8 min.", "r²SCAN relaxation in a fixed cell, 4 runs (spin-polarised, cell with vacuum): from 4.7 min (72 atoms, 20 k-points, 6 steps) to 13 min (72 atoms, 20 k-points, 10 steps) on 16 vCPUs (Intel Xeon), summing to 27 min.", "r²SCAN single point, 6 runs (spin-polarised): from 4.3 min (36 atoms, 540 k-points) to 9.9 min (72 atoms, 40 k-points, cell with vacuum) on 16 vCPUs (Intel Xeon), summing to 46 min.", "r²SCAN single point (72 atoms, 280 k-points, spin-polarised): 6.0 min on 32 vCPUs (Intel Xeon).", "r²SCAN single point (72 atoms, 45 k-points, spin-polarised, cell with vacuum): 17 min on 16 vCPUs (Intel Xeon).", "r²SCAN single point with band energies (72 atoms, 40 k-points, bands at 17 k-points, spin-polarised, cell with vacuum): 9.7 min on 16 vCPUs (Intel Xeon).", "Together these used 32 vCPU-hours.", "These runs were for 4 cuts of its faces together."]}}